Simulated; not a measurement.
{"formula": "Fe3Co", "space_group": "I4/mmm", "property": "surface energy and work function", "of": {"face": "(1 0 1)", "terminations": ["half a plane of Fe, with Fe at 0.47 Å, Fe at 0.94 Å, Fe at 1.42 Å and Co at 1.89 Å beneath it as cut", "half a plane of Fe, with Fe at 0.48 Å and Co at 0.95 Å beneath it as cut"]}, "method": {"name": "r²SCAN on a slab", "program": "dft", "known_error": "In our r²SCAN tests on four faces of Fe and Ni, work functions were 0.25 to 1.0 eV too low, and Fe's mean surface energy matched measurement; other magnets' are untested."}, "notes": ["The slab was started in the crystal's magnetic order, and no other was tried at the face.", "The surface stress is rough: in our test on one face of a metal, it went from 0.8 to 1.9 N/m with the mesh and the thickness.", "The moments are sizes, for each element's outermost atoms, however deep those lie. Each is within a sphere whose radius is about 0.4 of its atom's shortest bond, so a change in that bond at the face changes the value by that alone.", "The cut leaves half of one plane on each side, and a face that ends in a whole plane can have very different values.", "The cut breaks 47.5 Fe–Fe (2.45 to 2.84 Å) and 35.1 Fe–Co (2.45 to 2.84 Å) bonds per nm², for the two new faces together.", "The slab's two sides differ, so its energy and stress are their means, and any pair of numbers is in the order of the terminations.", "The slab is bare and stoichiometric. A learned potential (PET-OMat) chose its cut and starting positions, from which r²SCAN relaxed it, with its middle held. A reconstruction may have been missed, and no other thickness was tried.", "The remaining notes are on the crystal's structure and ground state.", "r²SCAN puts the magnetic metals Cr, Fe and Co too low in energy beside many of their compounds, so one that has been made can seem unstable, most of all where that element is among its competing phases.", "r²SCAN can give a metal moments that are too large, or that the real one lacks, and can choose the wrong order."], "caution": "The crystal's structure or ground state is in some doubt; see the notes after the results.", "structure": {"cell": {"a": 4.018, "c": 11.35}, "sites": [["Fe", "4c", 0, 0.5, 0], ["Fe", "4d", 0, 0.5, 0.25], ["Fe", "4e", 0, 0, 0.1237], ["Co", "4e", 0, 0, 0.3742]], "relaxed_in": "r²SCAN", "starting_structure": "a calculated one from the Alexandria database", "slab": {"atoms": 48, "thickness_A": 11.4, "surface_cell": {"a": 4.02, "b": 12.04, "gamma": 90.0}}}, "values": {"mean_surface_energy_J_per_m2": 2.83, "work_function_eV": [4.06, 4.17], "mean_tensile_surface_stress_averaged_over_directions_N_per_m": 1.7, "outer_atoms_move_out_from_slab_middle_A": [{"Fe": -0.12}, {"Fe": -0.13}], "moment_within_spheres_of_topmost_atoms_μB": [{"Fe": 3.04, "Co": 1.94}, {"Fe": 3.01, "Co": 1.96}], "their_moment_within_spheres_in_the_crystal_μB": [{"Fe": 2.65, "Co": 1.95}, {"Fe": 2.65, "Co": 1.95}]}, "ground_state": {"method": "r²SCAN", "program": "dft", "energy_above_hull_meV_per_atom": 11, "magnetic_order": "ferromagnetic"}, "notes_on_the_results": {"notes": ["Another cut of this face gives 2.82 J/m², as the mean of its two sides.", "Another cut of this face gives 2.84 J/m².", "The remaining notes are on the crystal's structure and ground state.", "Another structure of this formula, one from the Materials Project in space group P4/mmm, lies 6 meV per atom below the crystal."]}, "run_times": {"this_property": ["The learned potential PET-OMat, first guess at the structure, which DFT may not use (8 atoms): 9 s on 4 vCPUs (AMD EPYC).", "The learned potential PET-OMat, screening and relaxations of candidate slabs, 3 runs (at most 96 atoms): from 34 s (1 face) to 2.3 min (14 faces) on 16 vCPUs (AMD EPYC), summing to 3.8 min.", "r²SCAN relaxation in a fixed cell, 5 runs (spin-polarised, cell with vacuum): from 83 s (16 atoms, 81 k-points, 5 steps) to 4.4 min (48 atoms, 36 k-points, 5 steps) on 16 vCPUs, summing to 14 min.", "r²SCAN single point, 9 runs (spin-polarised): from 58 s (8 atoms, 2,352 k-points) to 5.0 min (48 atoms, 70 k-points, cell with vacuum) on 16 vCPUs (Intel Xeon), summing to 22 min.", "Together these used 11 vCPU-hours.", "These runs were for 5 cuts of its faces together."]}}